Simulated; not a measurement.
{"formula": "Bi4Si3O12", "space_group": "I-43d", "property": "the elastic constants, and the bulk, shear and Young's moduli", "method": {"name": "small strains, starting from the crystal as relaxed in optB88-vdW", "program": "VASP 6.6.1", "run_in": "optB88-vdW", "as_run": ["VASP strained the relaxed crystal, in optB88-vdW."], "in_general": "The cell is strained slightly along each independent direction, its atoms are relaxed, and the elastic constants are read from the stresses, in the ground state's own method and magnetic order. The moduli are Hill's means for a dense polycrystal at 0 K. They say how a perfect crystal gives at first, and nothing of when it yields or breaks. Our DFT code, VASP or ABINIT gives the forces and stresses, and our own scripts fit the constants to them. Outside our DFT code they also relax the atoms, and they correct VASP's stress for its cutoff."}, "notes": ["VASP strained the relaxed crystal, in optB88-vdW."], "values": {"bulk_modulus_in_GPa": 68, "shear_modulus_in_GPa": 53, "Young's_modulus_in_GPa": 126}, "structure": {"cell": {"a": 10.344}, "sites": [["Bi", "16c", 0.0815, 0.0815, 0.0815], ["Si", "12a", 0.375, 0, 0.25], ["O", "48e", 0.0388, 0.1193, 0.6902]], "relaxed_in": "optB88-vdW", "starting_structure": "a measured one from the Crystallography Open Database"}, "notes_on_the_results": {"notes": ["Elastic constants in GPa (atoms relaxed under strains of about 1%): C₁₁ = 146, C₁₂ = 29.3, C₄₄ = 49.6.", "A polycrystal, by Hill's mean: bulk modulus 68.1 GPa, shear modulus 52.9 GPa, Young's modulus 126 GPa, Poisson's ratio 0.19."]}, "run_times": {"this_calculation": ["The learned potential PET-OMat, finite-difference Hessian to precondition DFT's relaxation, 3 runs (38 atoms): 5 to 9 s each on 4 vCPUs (AMD EPYC), summing to 23 s.", "VASP, optB88-vdW relaxation in a fixed cell for the elastic constants, 3 runs (38 atoms, 32 k-points): from 3.6 min (2 steps) to 13 min (3 steps) on 32 vCPUs, summing to 27 min.", "Together these used 14 vCPU-hours."]}}